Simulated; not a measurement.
{"material": "amorphous Si₆₈Ca₁₆P₁₆ oxide", "family": "silicate glasses and oxynitrides", "design": {"base": "Si", "second": "P", "second_percent": 16, "third": "Ca", "third_percent": 16, "fourth": null, "fourth_percent": 0, "nitrogen": 0}, "nominal_atomic_percent": {"Ca": 5.48, "O": 65.75, "P": 5.48, "Si": 23.29}, "method": "One cell of this glass, which learned potentials quenched from the melt and DFT then relaxed. One cell's values scatter about the glass's. Springs kept the hot anions from pairing. So fast a quench leaves more disorder than a real glass has, and the composition may really crystallise or unmix. VASP then calculated the cells in r²SCAN+rVV10 at one k-point, without spin. A cell counts as relaxed if no force is over 0.15 eV/Å. A learned potential proposes how the ions follow a strain or a field, and directions in which it slides are pinned. That can leave one cell's modulus a fifth too high. The moduli are Voigt's averages, an upper bound. Neighbours are counted within 1.32 times the cation's usual distance to its three nearest anions, and their means are over the cations. The mean bond length averages each kind of bond's median. The formation energy is from the elements' crystals and molecules, whose runs had their own cutoff and k-meshes, with no correction. The electrons' responses are plain r²SCAN's. The spectrum is of independent electrons on a finer mesh, with the empty bands raised by HSE06's shift. Tauc's line is fitted where α is 30,000 to 200,000 per cm, and no gap is given where it ends well below the cells' lowest transitions. The index is at 633 nm, from ε∞ in a finite field, with that spectrum's dispersion.", "check_against_measurements": {"summary": "Against measurements on dense films and bulk glasses of oxides and oxynitrides, this method's mean error, and its root-mean-square error in a change, were: density 1% low and 5% (45 cases); Young's modulus 18% low and 21% (29 cases); index 1% high and 3% (34 cases); dielectric constant κ 3% low and 37% (76 cases); Tauc gap 13% low and 23% (31 cases, and 1 with no value). Over amorphous materials of all sorts, they were 1% high and 2% for 50 bond lengths, and 1% high and 13% for 53 coordination numbers. No formation energy or thermal conductivity was compared.", "properties": {"density": {"bar": "met", "least_change_taken_as_resolved": "12%"}, "Young's modulus": {"bar": "missed, with an error in a change of 21% (23% among films), against a bar of 11% and 64% for predicting no change", "least_change_taken_as_resolved": "26%"}, "refractive index": {"bar": "missed, with an error in a change of 4.1% among films, against a bar of 3.5% and 19% for predicting no change", "least_change_taken_as_resolved": "7%"}, "dielectric constant κ": {"bar": "missed, with an error in a change of 37% (45% among films), against a bar of 15% and 90% for predicting no change", "least_change_taken_as_resolved": "57%"}, "Tauc gap": {"bar": "missed, with an error in a change of 23%, against a bar of 9% and 39% for predicting no change", "least_change_taken_as_resolved": "26%"}, "mean bond length": {"bar": "missed, with an error in a change of 2.7% among films, against a bar of 2% and 22% for predicting no change", "least_change_taken_as_resolved": "4%"}, "mean coordination number": {"bar": "missed, with an error in a change of 13% (15% among films), against a bar of 10% and 69% for predicting no change", "least_change_taken_as_resolved": "17%"}}}, "atoms_in_the_cell": {"Ca": 6, "O": 67, "P": 6, "Si": 23}, "density_g_per_cm3": 2.467, "youngs_modulus_gpa": 65.18, "mean_coordination": 4.343, "mean_bond_length_angstrom": 1.772, "formation_energy_ev_per_atom": -2.922, "bulk_modulus_gpa": 35.575, "shear_modulus_gpa": 27.28, "failures": [], "structure_from_the_learned_potential": {"cubic_cell_side_angstrom": 11.296, "positions_angstrom": {"Ca": [[6.564, 8.672, 0.7], [5.148, 0.579, 9.621], [8.517, 8.344, 6.138], [6.544, 2.875, 5.428], [8.655, 6.946, 9.772], [5.196, 10.33, 4.063]], "O": [[6.419, 6.728, 10.695], [5.698, 4.972, 8.753], [4.626, 7.48, 8.955], [10.727, 7.496, 8.635], [1.7, 6.725, 9.539], [3.929, 5.471, 10.518], [0.261, 3.601, 8.006], [1.064, 6.012, 7.335], [8.414, 6.778, 4.745], [9.631, 10.373, 5.557], [7.793, 3.274, 0.004], [10.253, 7.698, 1.821], [4.906, 3.449, 6.896], [1.272, 9.07, 2.299], [3.383, 0.848, 11.131], [7.303, 1.764, 2.307], [5.597, 10.984, 7.678], [10.384, 3.275, 10.415], [8.588, 8.927, 10.991], [0.66, 8.217, 11.238], [8.592, 4.13, 3.877], [4.133, 5.688, 2.457], [9.262, 0.151, 3.098], [7.673, 4.307, 6.685], [0.964, 4.331, 5.542], [9.963, 5.219, 6.625], [6.239, 2.461, 8.842], [3.478, 3.276, 0.573], [3.802, 1.484, 2.263], [3.266, 8.27, 10.997], [10.563, 10.158, 1.023], [10.542, 5.344, 2.745], [1.868, 4.469, 3.012], [0.721, 10.375, 8.806], [6.821, 10.348, 2.526], [9.896, 11.144, 10.044], [9.699, 3.197, 1.611], [1.631, 3.952, 10.211], [0.687, 1.529, 9.5], [3.931, 3.209, 9.198], [3.747, 8.817, 2.909], [11.157, 2.952, 3.704], [5.199, 1.203, 4.611], [2.362, 2.356, 4.495], [9.517, 5.494, 0.294], [6.036, 4.034, 1.746], [5.366, 9.701, 10.413], [8.896, 4.833, 8.903], [4.495, 3.399, 3.814], [2.066, 7.009, 3.451], [5.533, 1.863, 0.416], [6.608, 9.727, 5.758], [8.169, 10.348, 7.606], [1.988, 10.773, 6.569], [9.673, 1.436, 5.4], [8.062, 6.206, 2.275], [3.106, 0.097, 4.2], [3.311, 9.839, 8.778], [1.604, 8.313, 7.572], [7.478, 0.81, 6.329], [10.194, 0.763, 7.725], [1.925, 9.139, 4.653], [0.447, 0.011, 4.304], [8.261, 0.077, 0.652], [1.998, 6.23, 0.957], [6.264, 5.272, 4.013], [8.111, 6.693, 7.555]], "P": [[6.817, 10.74, 6.88], [0.836, 7.174, 8.309], [8.561, 5.212, 7.476], [3.974, 1.805, 0.795], [2.344, 8.528, 3.296], [5.294, 3.501, 8.33]], "Si": [[0.166, 4.719, 6.868], [1.842, 10.79, 4.943], [3.223, 4.023, 10.406], [9.603, 6.238, 1.776], [4.203, 8.844, 9.754], [6.761, 2.748, 1.133], [9.979, 3.836, 3.061], [9.3, 10.329, 11.273], [1.981, 7.316, 11.04], [11.016, 0.32, 9.029], [2.529, 5.792, 2.432], [9.117, 0.344, 6.6], [5.186, 4.581, 3.011], [3.839, 1.779, 3.97], [0.013, 8.787, 1.289], [10.141, 0.219, 4.441], [7.875, 0.216, 2.226], [9.319, 3.828, 0.157], [1.945, 9.882, 7.916], [7.849, 5.652, 3.848], [1.307, 3.514, 4.208], [5.247, 6.184, 9.766], [0.411, 3.118, 9.529]]}}, "structure_relaxed_by_dft": {"cubic_cell_side_angstrom": 11.3, "positions_angstrom": {"Ca": [[6.565, 8.668, 0.718], [5.251, 0.575, 9.668], [8.517, 8.352, 6.152], [6.535, 2.871, 5.44], [8.659, 6.952, 9.775], [5.195, 10.323, 4.054]], "O": [[6.428, 6.729, 10.706], [5.708, 4.969, 8.767], [4.633, 7.477, 8.958], [10.726, 7.498, 8.641], [1.693, 6.721, 9.534], [3.942, 5.466, 10.536], [0.26, 3.605, 8.009], [1.047, 6.019, 7.334], [8.402, 6.796, 4.755], [9.635, 10.376, 5.556], [7.801, 3.281, 0.002], [10.258, 7.723, 1.836], [4.913, 3.458, 6.908], [1.277, 9.075, 2.287], [3.434, 0.816, 11.136], [7.315, 1.769, 2.316], [5.612, 10.989, 7.706], [10.404, 3.314, 10.43], [8.586, 8.926, 11.013], [0.648, 8.211, 11.235], [8.592, 4.145, 3.881], [4.129, 5.682, 2.457], [9.264, 0.14, 3.093], [7.665, 4.321, 6.687], [0.961, 4.325, 5.542], [9.958, 5.212, 6.628], [6.269, 2.467, 8.832], [3.481, 3.25, 0.573], [3.818, 1.47, 2.263], [3.263, 8.266, 10.995], [10.57, 10.179, 1.007], [10.541, 5.361, 2.752], [1.858, 4.467, 3.006], [0.712, 10.383, 8.81], [6.823, 10.349, 2.523], [9.87, 11.145, 10.028], [9.697, 3.216, 1.613], [1.649, 3.948, 10.201], [0.662, 1.531, 9.516], [3.966, 3.202, 9.219], [3.741, 8.836, 2.903], [11.156, 2.953, 3.703], [5.201, 1.188, 4.629], [2.371, 2.36, 4.493], [9.515, 5.516, 0.3], [6.05, 4.047, 1.749], [5.377, 9.693, 10.421], [8.896, 4.83, 8.901], [4.513, 3.384, 3.81], [2.067, 7.017, 3.437], [5.55, 1.867, 0.433], [6.602, 9.752, 5.76], [8.168, 10.356, 7.603], [1.97, 10.764, 6.564], [9.663, 1.435, 5.388], [8.062, 6.226, 2.284], [3.097, 0.094, 4.196], [3.309, 9.827, 8.776], [1.589, 8.315, 7.578], [7.477, 0.816, 6.339], [10.196, 0.768, 7.717], [1.913, 9.135, 4.641], [0.441, 0.007, 4.299], [8.256, 0.084, 0.646], [1.997, 6.22, 0.946], [6.261, 5.28, 4.018], [8.113, 6.692, 7.561]], "P": [[6.815, 10.756, 6.886], [0.829, 7.176, 8.311], [8.562, 5.213, 7.476], [3.99, 1.787, 0.796], [2.341, 8.535, 3.284], [5.31, 3.501, 8.339]], "Si": [[0.163, 4.719, 6.866], [1.834, 10.785, 4.94], [3.237, 4.016, 10.417], [9.605, 6.263, 1.783], [4.205, 8.845, 9.758], [6.775, 2.757, 1.142], [9.982, 3.849, 3.066], [9.297, 10.336, 11.273], [1.974, 7.312, 11.037], [11.007, 0.32, 9.029], [2.522, 5.79, 2.426], [9.116, 0.343, 6.599], [5.188, 4.582, 3.015], [3.842, 1.765, 3.971], [0.012, 8.805, 1.279], [10.141, 0.214, 4.435], [7.877, 0.217, 2.224], [9.323, 3.849, 0.156], [1.938, 9.884, 7.923], [7.845, 5.663, 3.855], [1.307, 3.511, 4.204], [5.255, 6.183, 9.776], [0.414, 3.124, 9.533]]}}, "run_times": ["melt and quench on the learned potential PET-MAD-S 1.6 (with VASP's single points, to correct its pressure), 5 runs (98 to 102 atoms): 5,113 to 14,412 s each on 4 vCPUs (AMD EPYC).", "r²SCAN+rVV10 relaxation in VASP, 6 runs (98 to 102 atoms): 267 to 1,969 s each on 16 vCPUs (AMD EPYC, Intel Xeon).", "r²SCAN response to a field in VASP, 4 runs (98 to 102 atoms): 835 to 1,797 s each on 16 vCPUs (AMD EPYC, Intel Xeon).", "r²SCAN response to a field in VASP (again, by damped steps, as the Born charges had missed their sum rule), 3 runs (98 to 100 atoms): 1,190 to 2,607 s each on 16 vCPUs (AMD EPYC, Intel Xeon).", "r²SCAN+rVV10 force constants in VASP, 4 runs (98 to 102 atoms): 696 to 1,358 s each on 16 vCPUs (AMD EPYC, Intel Xeon).", "r²SCAN+rVV10 elastic constants in VASP, 6 runs (98 to 102 atoms): 919 to 2,211 s each on 16 vCPUs (AMD EPYC, Intel Xeon).", "HSE06 levels in VASP, 4 runs (98 to 102 atoms): 136 to 267 s each on 16 vCPUs (AMD EPYC, Intel Xeon).", "r²SCAN optical spectrum in VASP, 4 runs (98 to 102 atoms): 435 to 802 s each on 16 vCPUs (AMD EPYC, Intel Xeon).", "melt and quench on the learned potential PET-MAD-S 1.6 (100 atoms): 5,937 s on 4 vCPUs (AMD EPYC)."]}